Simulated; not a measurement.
{"step": "Ir(CH2CCH2)* → Ir* + CH2CCH2*", "face": "IrSi(011)", "about": "Part of a network of reactions for the thermal atomic layer deposition of IrSi on itself. The slab was cut from the crystal at rev-vdW-DF2's lattice (a = 5.556, b = 3.295, c = 6.265 Å), and is 7.4 Å thick, with its lowest 50% of atoms held and Si outermost. In rev-vdW-DF2 it had the lowest surface energy, by only 1 to 3%, of 38 endings of 9 low-index faces that aren't polar, each in its smallest cell, at chemical potentials midway between those of the film's equilibria with its two neighbouring solids. In rev-vdW-DF2's tests of this slab with Cl, CO and an adatom, a finer k-mesh than the energies' moved an energy of adsorption by up to 0.03 eV (1.6%), and more held layers by 0.07 eV (4.1%), where the percentages are of those energies' mean size.", "method": "Plane-wave PAW DFT in our DFT code. rev-vdW-DF2 made the structures and vibrations, from starts that learned potentials proposed, and r²SCAN+rVV10, optB88-vdW and RPBE are single points on those structures. optB88-vdW is close kin to rev-vdW-DF2, so their agreement shows little, and RPBE has no dispersion, so it binds large fragments too weakly. A star marks what is adsorbed. Each fragment is alone in its cell on a clean face, where a film that grows is crowded and rough. Energies are electronic, with no zero-point energy unless they say so. The slab is Ir48Si48, with its lowest 48 atoms held, in a cell of 1.57 nm² by 25 Å, with a dipole correction. Its k-mesh is 2×2 shifted for structures and 2×2 shifted for energies, which are extrapolated from a Gaussian smearing of 0.2 eV. Each energy had a search for lower electronic states. rev-vdW-DF2's also tested for a magnet, and the other methods have spin only where it found one. Wavenumbers are with the slab held still, so by the reduced mass the stretch of a bond to one of its atoms is too low, by up to about half where that atom is much the lighter. Reactants and products are each at their lowest found, and apart, from runs that aren't among those timed here. Atoms count as bonded within 1.22 times the sum of their covalent radii plus 0.1 Å, and hollows of different stacking aren't told apart.", "search": "The learned potential PET-MAD began 32 scans, and refined the lowest, which it also tried at 24 other places. Another learned potential climbed from 32 copies of the lowest tops. DFT tried 2 of the lowest paths, and a lower one may exist. Moves between sites and conformers are taken to be faster than the step. One calculator jumped between all these structures, which is the likely cause of any warning on its trajectory's energy.", "known_errors": ["Against 15 barriers of small molecules on Ru, Rh, Ir and NiAl, derived from measurements (three are those of functionals that match molecular beams, one of them RPBE), the mean absolute error was 0.41 eV (46% of the mean size) in rev-vdW-DF2, 0.50 (55%) in r²SCAN+rVV10, 0.35 (39%) in optB88-vdW and 0.16 (18%) in RPBE. On average rev-vdW-DF2 put the 7 from the gas 0.56 eV (77%) too low, the 5 splittings on the surface 0.29 eV (31%) too low and the 3 recombinations 0.28 eV (22%) too high. In rev-vdW-DF2, 29 differences between them of over 0.2 eV (0.87 on average) were 58% off, and 86% had the right sign. So rev-vdW-DF2 missed our pass mark (0.2 eV and 25%, with differences under 50% off and 85% right in sign). RPBE met it. Trends between faces are barely tested. No measured case had a halogen, a precursor or a large ligand, or was on Mo or a silicide.", "In all 26 whole reactions that were checked against tabulated enthalpies (of metal halides, carbonyls and RuO₄), all four methods put the way from the gaseous precursor to the film too far uphill, by a mean 1.6 to 1.9 eV a molecule (47% to 57% of the mean size). Their spread doesn't show this error, and how it's shared among the steps is unknown.", "A random 162 steps were searched again on PET-MAD alone, about three times as hard and from another seed. In rev-vdW-DF2 its top was over 0.1 eV lower (about 14% of a typical barrier) in 24, and that much higher in 11. Only 10 of the lower ones were converged saddles that lead to the products, and those were at most 0.5 eV lower.", "As a test of the program alone, VASP made r²SCAN+rVV10 single points on the same structures for 1099 steps of smaller fragments without spin. Its barriers differed from our DFT code's by a mean 0.004 eV (0.6% of their mean size), and by at most 0.03."], "outcome": "The top is a saddle that was converged on DFT's forces, with a negative curvature along its mode. DFT relaxations from its two sides gave the structures before and after it. Those could stop at 0.05 eV/Å, so either may be a shelf and no true minimum. It's the highest point of a path of several stages, not all of which DFT followed.", "top_above_the_reactants_eV": {"rev-vdW-DF2": 1.09, "r²SCAN+rVV10": 1.06, "optB88-vdW": 1.1, "RPBE": 1.03, "range": "0.07 eV, 7% of their mean size (0.04 eV without RPBE)"}, "reaction_energy_eV": {"rev-vdW-DF2": 0.58, "r²SCAN+rVV10": 0.51, "optB88-vdW": 0.61, "RPBE": 0.63, "range": "0.12 eV, 21% of their mean size (0.10 eV without RPBE)", "signs": "agree"}, "rates": {"about": "By transition-state theory, at kT/h over the highest in free energy of the top and the two sides, with no tunnelling, diffusion or count of equivalent paths. Where two fragments meet, a constant is per site, and is to be multiplied by both coverages. The adsorbate's atoms vibrate harmonically on a rigid slab, with imaginary modes and those under 50 cm⁻¹ raised to that, which understates the entropy of what is loosely bound.", "°C": [200, 300, 400], "forward": {"rev-vdW-DF2_zero_point_change_to_the_top_eV": -0.03, "rev-vdW-DF2_prefactor_over_the_top_at_300_°C_per_s": "5.9e+12", "log10_rate_constant_per_s": {"rev-vdW-DF2": [1.4, 3.4, 4.8], "r²SCAN+rVV10": [1.7, 3.7, 5.0], "optB88-vdW": [1.3, 3.3, 4.7], "RPBE": [2.1, 4.0, 5.3], "range": [0.8, 0.7, 0.6], "range_without_RPBE": [0.4, 0.4, 0.3]}}, "backward": {"rev-vdW-DF2_zero_point_change_to_the_top_eV": -0.05, "rev-vdW-DF2_prefactor_over_the_top_at_300_°C_per_s": "6.1e+12", "log10_rate_constant_per_s": {"rev-vdW-DF2": [7.9, 8.7, 9.4], "r²SCAN+rVV10": [7.4, 8.3, 9.0], "optB88-vdW": [8.0, 8.9, 9.5], "RPBE": [9.1, 9.8, 10.2], "range": [1.7, 1.5, 1.2], "range_without_RPBE": [0.6, 0.6, 0.5]}}}, "in_rev-vdW-DF2": {"apart": {"Ir(CH2CCH2)*": "Ir to 4 Ir and 2 Si; C to 1 Si; C to 1 Ir", "Ir*": "Ir to 4 Ir and 2 Si", "CH2CCH2*": "C to 1 Ir; C to 1 Ir and 1 Si; C to 1 Si"}, "along_the_path": {"before": {"eV_against_the_top_on_the_structures_mesh": -1.06, "parting_Ir1–C5_Å": 2.1, "bonded": "Ir to 4 Ir and 2 Si; C to 1 Si (×2); C to 1 Ir"}, "top": {"eV_against_the_top_on_the_structures_mesh": 0.0, "parting_Ir1–C5_Å": 3.44, "bonded": "Ir to 4 Ir and 2 Si; C to 1 Si (×2); C to 1 Ir and 2 Si"}, "after": {"eV_against_the_top_on_the_structures_mesh": -0.06, "parting_Ir1–C5_Å": 3.72, "bonded": "Ir to 4 Ir and 2 Si; C to 1 Si (×2); C to 2 Ir and 2 Si"}}, "at_the_top": {"bonds_to_the_slab_Å": {"Ir1–Si(s)": [2.24, 2.34], "Ir1–Ir(s)": [2.58, 2.69, 2.74, 2.8], "C2–Si(s)": [1.88], "C5–Ir(s)": [2.04], "C5–Si(s)": [2.3, 2.35], "C6–Si(s)": [1.88]}, "own_bonds_Å": {"C2–H3": 1.1, "C2–H4": 1.1, "C2–C5": 1.51, "C5–C6": 1.5, "C6–H7": 1.1, "C6–H8": 1.1}, "bader_charge_e": -2.23, "bader_charges_e": {"Ir1": -0.9, "C2": -0.62, "H3": 0.03, "H4": 0.03, "C5": -0.24, "C6": -0.62, "H7": 0.03, "H8": 0.05}, "work_function_eV": {"clean": 4.95, "with_it": 4.59}, "d_band_centre_of_the_bonded_atoms_when_clean_eV": -2.11, "largest_move_of_a_slab_atom_Å": 0.6, "wavenumbers_cm-1": "88i 117 137 143 157 272 280 470 567 603 676 698 909 920 1010 1025 1100 1124 1359 1367 2912 2926 2974 2990", "structure_Å": "Ir1 0.00 0.00 0.66; C2 2.73 -2.34 1.94; H3 3.33 -3.04 2.55; H4 2.40 -1.49 2.57; C5 1.56 -3.01 1.26; C6 0.72 -4.07 1.92; H7 1.24 -4.67 2.69; H8 -0.22 -3.65 2.31; Si(s) 0.19 -0.17 -1.67; Ir(s) 0.89 -2.36 -0.56; Ir(s) 0.39 2.23 -0.79; Ir(s) 2.42 0.27 -0.59; Ir(s) -1.73 -1.42 -0.63; Si(s) -1.86 1.24 0.46; Si(s) 3.33 -1.88 0.22; Si(s) 0.50 -4.75 0.18"}}, "run_times": ["a search for a fragment's poses with the learned potential PET-MAD (104 atoms): 698 s on 16 vCPUs (Intel Xeon).", "a search for a step's saddles with the learned potential PET-MAD (104 atoms): 1,498 s on 16 vCPUs (AMD EPYC).", "rev-vdW-DF2 search for a saddle and its ends in our DFT code, with the learned potential PET-MAD choosing the steps, 2 runs (104 atoms): 227 to 961 s each on 16 vCPUs (AMD EPYC).", "rev-vdW-DF2 relaxation of a slab in our DFT code (96 atoms): 55 s on 16 vCPUs (AMD EPYC).", "rev-vdW-DF2 single point on a slab in our DFT code, with a search for lower electronic states, 3 runs (96 to 104 atoms): 29 to 410 s each on 16 vCPUs (AMD EPYC).", "r²SCAN+rVV10 single point on a slab in our DFT code, with a search for lower electronic states, 2 runs (96 to 104 atoms): 116 to 259 s each on 16 vCPUs (AMD EPYC).", "optB88-vdW single point on a slab in our DFT code, with a search for lower electronic states, 2 runs (96 to 104 atoms): 31 to 42 s each on 16 vCPUs (AMD EPYC).", "RPBE single point on a slab in our DFT code, with a search for lower electronic states, 2 runs (96 to 104 atoms): 21 to 138 s each on 16 vCPUs (AMD EPYC, Intel Xeon).", "searches for saddles and their ends with a learned potential, and not DFT (104 atoms): 24 s on one shared H100.", "rev-vdW-DF2 force constants of an adsorbate by finite differences in our DFT code, 2 runs (104 atoms): 579 to 1,087 s each on 16 vCPUs (AMD EPYC, Intel Xeon)."]}